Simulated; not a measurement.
{"formula": "Mn2GeSe4", "space_group": "I-42m", "property": "lattice thermal conductivity", "of": {"temperature_K": 300}, "method": {"name": "the phonons' Boltzmann equation with three-phonon, four-phonon and isotope scattering but none by spins, and wave-like tunnelling between branches, on forces from r²SCAN+rVV10", "program": "The DFT code, phono3py 4.13 and FourPhonon 1.3, with our own scripts for the force constants", "known_error": "In our test of r²SCAN near 300 K on 44 crystals that are bonded in three dimensions, it lay typically 13% above single crystals' measured values and 50% above polycrystals', and one in ten was off by a factor of 2. None of those was a metal or a magnet, or held hydrogen."}, "notes": ["The crystal is taken as perfectly ordered, and any mixing of its elements on one kind of site, as in a solid solution, would usually lower the conductivity, and greatly if their masses differ widely.", "The conductivity is a mean over directions, for the perfect lattice as it is at 0 K, whether or not that survives to this temperature.", "The force constants were fitted to the forces in 148 randomly displaced supercells, with Born charges found by perturbation theory with PBEsol+U, on the crystal as relaxed in that, with a U of 3.9 eV on Mn.", "The forces are those of the antiferromagnetic state that was calculated, at 0 K. Heat that the spins carry is left out, and so is their scattering of phonons. That scattering would lower the lattice's part, above all where the spins are disordered. In our test at 300 K, MnF₂, MnO and MnTe, and NiO and Fe₂O₃ with a U, came out at 0.7 to 1.4 times their measured conductivities, but Cr₂O₃ at 3.4 times.", "The strongest bonds set the cubic forces' share, which says little of a loosely held atom.", "The carriers' medians are weighted by the heat that each mode carries, and that of the free path needn't be the product of the other two. These medians follow whichever modes still carry the heat, so more scattering can raise them.", "Branches are counted from the lowest at each wavevector.", "The phonons' mesh has 1,694 wavevectors, and a listed mode's share of the heat is that of all its equivalent wavevectors together. The modes nearest Γ also stand for the longer waves that the mesh misses, so their shares, and those of the lowest frequencies, depend on the mesh. The four-phonon rates are sampled at random, so the lifetime and share of a mode that is scattered mostly that way can be far off.", "Tunnelling between branches is in the conductivity, and is left out of the shares of the heat and of the medians.", "The heat capacity and the diffusivity too are the vibrations' alone.", "Wavevectors q are in the reciprocal axes of the conventional cell.", "The remaining notes are on the crystal's structure and ground state.", "Without a U, the gap in r²SCAN+rVV10 of a compound with moments on an open d shell can be several times too narrow.", "r²SCAN+rVV10 can choose the wrong magnetic order, or give one to a crystal that really has none."], "values": {"conductivity_W_per_m_K": 3.6, "conductivity_by_axis_W_per_m_K": {"a": 2.8, "b": 2.8, "c": 5.2}, "isotopically_pure_conductivity_W_per_m_K": 3.7, "conductivity_in_100_nm_grains_W_per_m_K": 2.3, "conductivity_by_axis_within_one_100_nm_grain_W_per_m_K": {"a": 1.8, "b": 1.8, "c": 3.3}, "frequency_below_which_heat_is_carried_in_100_nm_grains_cm-1": {"50%": 39, "90%": 88}, "percent_of_heat_by_the_lowest_three_branches_in_100_nm_grains": 76, "lattice_thermal_diffusivity_mm2_per_s": 2.4, "isochoric_heat_capacity_MJ_per_m3_K": 1.53, "heat_carriers": {"median_free_path_nm": 49, "median_speed_km_per_s": 1.7, "median_lifetime_ps": 24, "percent_of_heat_capacity_that_carries_half_the_heat": 1.5}, "frequency_below_which_heat_is_carried_cm-1": {"50%": 33, "90%": 79}, "percent_of_heat_by_frequency_cm-1": {"0 to 10": 5, "10 to 20": 19, "20 to 30": 19, "30 to 40": 23, "40 to 50": 16, "50 to 60": 4, "60 to 70": 2, "70 to 80": 3, "80 to 90": 4, "90 to 100": 1, "over 100": 5}, "percent_of_heat_by_branch": {"1": 35, "2": 30, "3": 19, "4": 2, "5": 1, "6": 3, "7 to 21": 10}, "modes_that_carry_the_most_heat": [{"branch": 3, "at": "q = (1/11, 0, 1/7)", "equivalent_wavevectors": 8, "frequency_cm-1": 25, "speed_km_per_s": 3.5, "lifetime_ps": 43, "percent_of_heat": 2.6}, {"branch": 2, "at": "q = (1/11, 0, 1/7)", "equivalent_wavevectors": 8, "frequency_cm-1": 14, "speed_km_per_s": 2.2, "lifetime_ps": 110, "percent_of_heat": 2.5}, {"branch": 3, "at": "q = (1/11, 0, 0)", "equivalent_wavevectors": 4, "frequency_cm-1": 16, "speed_km_per_s": 3.0, "lifetime_ps": 77, "percent_of_heat": 2.1}, {"branch": 3, "at": "q = (0, 0, 1/7)", "equivalent_wavevectors": 2, "frequency_cm-1": 15, "speed_km_per_s": 3.4, "lifetime_ps": 150, "percent_of_heat": 2.0}, {"branch": 2, "at": "q = (1/11, 0, 0)", "equivalent_wavevectors": 4, "frequency_cm-1": 12, "speed_km_per_s": 2.2, "lifetime_ps": 120, "percent_of_heat": 1.8}, {"branch": 3, "at": "q = (1/11, 1/11, 1/7)", "equivalent_wavevectors": 8, "frequency_cm-1": 31, "speed_km_per_s": 3.4, "lifetime_ps": 34, "percent_of_heat": 1.7}, {"branch": 1, "at": "q = (1/11, 1/11, 1/7)", "equivalent_wavevectors": 8, "frequency_cm-1": 11, "speed_km_per_s": 1.9, "lifetime_ps": 110, "percent_of_heat": 1.7}, {"branch": 1, "at": "q = (1/11, 0, 0)", "equivalent_wavevectors": 4, "frequency_cm-1": 7, "speed_km_per_s": 1.4, "lifetime_ps": 260, "percent_of_heat": 1.6}], "heat_capacity_weighted_anharmonic_linewidth_percent_of_frequency": 1.5, "cubic_forces_at_classical_thermal_displacements_percent_of_harmonic": 20, "four_phonon_percent_of_heat_carrying_phonons_scattering": 16, "tunnelling_percent_of_conductivity": 2}, "structure": {"cell": {"a": 5.802, "c": 10.651}, "sites": [["Mn", "4d", 0, 0.5, 0.25], ["Ge", "2a", 0, 0, 0], ["Se", "8i", 0.2479, 0.2479, 0.1143]], "relaxed_in": "r²SCAN+rVV10", "starting_structure": "a calculated one from the Alexandria database"}, "ground_state": {"method": "r²SCAN+rVV10", "program": "dft", "energy_above_hull_meV_per_atom": 23, "magnetic_order": "antiferromagnetic"}, "notes_on_the_results": {"notes": ["The conductivity would be 20% higher without four-phonon scattering, and 1% lower in the relaxation-time approximation.", "Our own correction for the longest sound waves, which phono3py's mesh samples poorly, gives 9% of the conductivity.", "The grains' walls are taken to scatter every phonon. The conductivity in grains includes 0.09 W/(m K) of tunnelling, which was calculated again with the walls' scattering added to the modes' widths. The values by axis within one grain include tunnelling.", "By the fitted force constants, the lowest optical mode at Γ is 60 cm⁻¹, with 75% of its kinetic energy on Se and 24% on Mn; and the lowest mode of the waves that double the cell, at q = (1/2, 0, 1/2), is 36 cm⁻¹, with 61% of its kinetic energy on Se, 23% on Mn and 16% on Ge. Under 40 cm⁻¹ the fit can be off by tens of cm⁻¹, and can hide a weak instability. A mode can be low because its atoms are heavy, so these shares needn't show which atom is held most loosely.", "A separate calculation of its harmonic spectrum, by frozen waves, found no imaginary mode at its own wavevectors.", "The remaining notes are on the crystal's structure and ground state.", "Another structure of this formula, a measured one (COD 1536321) in space group Pnma, lies 21 meV per atom below the crystal."]}, "run_times": {"this_property": ["Drawing of randomly displaced supercells: 1 s on 4 vCPUs (AMD EPYC).", "r²SCAN+rVV10 single point, 152 runs (spin-polarised): from 7 s (21 atoms, 9 k-points) to 44 s (35 atoms, 16 k-points) on 16 vCPUs, summing to 44 min.", "PBEsol+U single point, 2 runs (7 atoms, spin-polarised): 9 s (75 k-points) and 15 s (200 k-points) on 4 vCPUs (AMD EPYC).", "PBEsol+U relaxation (7 atoms, 75 k-points, spin-polarised, 6 steps): 17 s on 4 vCPUs (AMD EPYC).", "PBEsol+U single point with band energies, 2 runs (7 atoms, 200 k-points, spin-polarised): 20 s (bands at 38 k-points) and 24 s (bands at 51 k-points) on 4 vCPUs (AMD EPYC).", "PBEsol+U DFPT permittivity and Born charges with their ground state (7 atoms, 75 k-points, further k-points of its own for the field's response, spin-polarised): 44 s on 16 vCPUs (AMD EPYC).", "phono3py and FourPhonon, phonon Boltzmann transport with three-phonon scattering and randomly sampled four-phonon processes, after a fit of force constants to given forces (7 atoms, 1,694 three-phonon q-points): 4.2 min on 16 vCPUs (AMD EPYC).", "Together these used 13 vCPU-hours."]}}